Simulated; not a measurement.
{"material": "amorphous SiO₂/largely crystalline HfO₂ with an oxide layer of 75% Zr and 25% Ce", "family": "dipole layers between amorphous silica and largely crystalline hafnia", "design": {"dopant": "Ce", "codopant": "Zr", "share": 75}, "added_cations_1e14_per_cm2": {"Ce": 1.81, "Zr": 5.44}, "method": "Learned potentials made this structure. NEP89 quenched the two films, and PET-MAD relaxed them, and then, with every mass set to 25 u, melted the middle of the stack at 5000 K, held it at 3200 K for 4.5 ps, cooled it to 1400 K in 9 ps and then to 100 K, and relaxed it. r²SCAN at 500 eV (PAW, Γ point, dipole correction) then relaxed it for up to 12 steps, towards 0.12 eV/Å. Atoms tagged 0 stayed where the potentials put them, and those tagged 2 moved as one body. The undoped stacks' and crystalline oxides' values were calculated beforehand in the DFT code, with the same PAW files. A threshold shift is the vacuum step of a blank, which is the same stack with a layer of HfO₂, less this stack's.", "check_against_measurements": "This method missed its check: for six elements, differences between mean shifts were 0.32 V off, where 0.25 was allowed and predicting no change gives 0.44. That supports a large change's direction, and not its size. The other quantities are unchecked. No measured shift was compared for Ce. No measured shift was compared for Zr.", "limits": "There is no silicon channel, gate metal or fixed charge, and the layer was put at the interface by hand. The potentials have no explicit long-range electrostatics. PET-MAD's energies favour large dipoles more than r²SCAN's do, so it probably exaggerates differences between layers. The slab's free faces can set its gap. The melt's height is fixed by an assumed volume for each oxide, which the added thickness mostly repeats.", "note": "This is one small glass. Its step scatters from glass to glass by 0.6 to 1.2 V, depending on the layer, so only the mean of many is a prediction. A state's shares are as the DFT code divides it among the atoms, and another division would give other shares.", "zero_of_the_shifts": "The blank only adds HfO₂ to HfO₂, which should shift nothing, yet its vacuum step lies 0.26 ± 0.05 V from that of the stack with no layer, for an unknown cause. So the zero of these shifts is unsure by about that much, and those from the blank were mostly more negative than the measured ones.", "threshold_shift_of_all_cells_V": {"mean": -0.289, "standard_error": 0.06, "cells": 124, "mean_from_the_stack_with_no_layer": -0.02}, "r2SCAN": {"vacuum_step_hafnia_less_silica_eV": -1.798, "slab_gap_eV": 1.484, "highest_filled_state_shares": {"O": 0.92, "Si": 0.0, "Hf": 0.01, "Ce": 0.04, "Zr": 0.02}, "lowest_empty_state_shares": {"O": 0.04, "Si": 0.0, "Hf": 0.0, "Ce": 0.95, "Zr": 0.0}, "threshold_shift_V": 1.002, "largest_force_left_eV_per_angstrom": 0.079, "dopants": {"Ce": {"effective_coordination_number": 3.98, "oxygen_bond_angstrom": 2.139, "share_of_its_oxygens_on_Si": 0.38, "share_of_its_oxygens_on_Hf": 0.5}, "Zr": {"effective_coordination_number": 5.54, "oxygen_bond_angstrom": 2.101, "share_of_its_oxygens_on_Si": 0.12, "share_of_its_oxygens_on_Hf": 0.79}}, "Si_O_Si_bridges": 44, "oxygens_on_one_Si": 8, "O_O_bonds": 0}, "structure_from_the_learned_potentials": {"cell_angstrom": [10.5, 10.5, 29.0], "elements": "O Si O O Si O O O Si O O O Si Si O O Si O O Si Si Si O O O O O O O Si Si O O Si O Si Si O Si O O O O O O O Si O O Si O Si O Si O Si O O O Si O O O Si O O Si Si O O O O O O Hf O O Hf O Hf O Hf O O Hf O O O O O O Hf O O Hf Hf O O Hf O Hf O O O O O O Hf Hf Hf O Hf O Hf Hf O Hf O O O O Hf O O O Hf Hf O O Hf O O O Hf O O Hf O O O Hf O O O O O O O O O O O Ce O Zr Ce O Zr Zr O Zr O O O O Zr Zr O", "tags": "111010011110011110000000011011011100110100001000111110100110100100001011222122221211212122112121111122112111112221121122112212211222121112221221111111111111111111111111", "positions_angstrom": [[0.324, 8.502, 12.291], [9.637, 9.563, 12.009], [5.935, 6.106, 8.995], [5.727, 4.44, 7.186], [7.198, 5.01, 14.713], [9.86, 3.636, 5.787], [4.069, 10.345, 7.525], [7.423, 7.788, 10.163], [0.697, 1.665, 11.723], [6.777, 3.785, 9.482], [5.749, 7.846, 12.238], [3.89, 1.062, 5.183], [5.192, 7.603, 5.971], [6.083, 1.041, 10.69], [0.855, 4.706, 9.844], [3.185, 5.85, 9.083], [1.563, 6.024, 9.166], [2.062, 2.992, 5.535], [9.553, 6.292, 5.945], [6.739, 4.906, 8.344], [4.602, 10.347, 5.98], [10.162, 10.208, 6.412], [0.714, 2.523, 7.723], [4.682, 3.587, 5.098], [3.867, 2.398, 7.441], [8.389, 9.19, 12.956], [2.231, 1.438, 12.167], [0.279, 1.008, 5.615], [8.892, 2.273, 8.93], [8.477, 8.643, 9.272], [3.622, 2.554, 5.822], [1.263, 7.23, 10.211], [4.844, 1.482, 11.633], [6.014, 8.383, 10.727], [6.201, 0.14, 6.147], [4.479, 6.776, 8.814], [0.966, 7.105, 11.824], [0.556, 1.44, 10.141], [4.22, 1.172, 8.467], [3.183, 1.013, 9.702], [7.399, 4.626, 5.21], [4.439, 8.884, 5.273], [8.222, 4.952, 7.658], [5.248, 6.187, 5.176], [5.688, 1.322, 9.125], [1.017, 6.368, 7.652], [5.783, 4.693, 5.594], [9.318, 7.638, 8.28], [10.434, 5.856, 12.028], [10.426, 4.482, 11.193], [3.491, 9.694, 11.667], [3.425, 0.748, 11.306], [10.236, 0.553, 12.438], [8.778, 4.847, 6.111], [6.301, 9.963, 10.829], [7.301, 9.563, 6.65], [8.658, 9.953, 5.871], [0.396, 3.208, 12.084], [2.28, 6.792, 12.689], [10.303, 7.266, 7.036], [7.429, 1.856, 11.065], [10.142, 0.188, 7.967], [4.367, 7.405, 7.341], [8.031, 2.999, 10.084], [7.586, 9.566, 8.253], [0.325, 8.695, 6.382], [10.347, 1.604, 8.734], [0.586, 2.57, 6.107], [8.905, 4.127, 10.816], [6.732, 8.081, 6.248], [9.312, 9.499, 10.392], [4.683, 7.998, 9.873], [8.778, 9.46, 21.887], [5.279, 6.737, 22.086], [1.78, 8.211, 23.472], [3.493, 5.616, 16.426], [3.521, 1.816, 23.896], [0.025, 0.375, 22.366], [5.272, 4.208, 21.89], [0.026, 5.624, 22.373], [3.589, 8.097, 19.956], [5.281, 8.211, 23.477], [3.577, 5.392, 20.206], [3.596, 2.887, 19.619], [7.027, 0.373, 22.373], [3.449, 0.116, 20.115], [7.024, 1.813, 23.901], [8.795, 2.863, 18.072], [0.029, 9.506, 23.839], [1.777, 6.737, 22.084], [8.635, 5.778, 18.485], [8.689, 4.168, 19.792], [1.775, 1.487, 22.08], [8.814, 0.169, 18.466], [8.773, 2.96, 23.477], [1.796, 9.247, 19.721], [10.007, 1.272, 16.522], [5.357, 5.577, 18.283], [7.034, 1.437, 18.513], [1.876, 5.351, 18.372], [1.773, 2.959, 23.473], [7.032, 9.507, 23.849], [1.646, 0.244, 18.214], [4.902, 7.89, 14.97], [3.528, 7.067, 23.896], [7.088, 2.817, 20.044], [1.79, 7.843, 18.153], [5.411, 4.096, 19.779], [6.912, 8.247, 13.877], [3.552, 6.698, 18.477], [0.025, 1.812, 23.897], [3.526, 5.624, 22.371], [8.778, 6.738, 22.085], [3.416, 1.39, 18.152], [1.813, 3.946, 19.84], [8.776, 1.49, 22.084], [0.063, 6.596, 18.482], [0.011, 8.047, 19.982], [3.531, 9.509, 23.848], [0.03, 7.065, 23.9], [0.059, 5.376, 20.169], [10.475, 1.461, 18.675], [5.284, 9.458, 21.891], [5.277, 1.486, 22.087], [6.996, 5.303, 20.335], [8.78, 8.211, 23.474], [7.026, 5.622, 22.374], [10.494, 2.874, 20.092], [7.315, 8.382, 16.033], [3.526, 0.373, 22.37], [7.016, 4.255, 23.851], [1.783, 9.458, 21.886], [0.075, 0.088, 20.245], [5.273, 2.961, 23.476], [5.871, 10.005, 14.254], [3.596, 0.274, 16.402], [5.258, 9.317, 19.725], [8.767, 4.21, 21.893], [7.03, 7.063, 23.902], [1.773, 4.208, 21.89], [8.79, 9.151, 19.836], [0.018, 4.255, 23.847], [3.522, 4.258, 23.848], [0.008, 5.038, 16.731], [3.562, 2.948, 16.611], [1.483, 2.795, 18.038], [7.095, 0.498, 16.585], [10.401, 9.492, 15.422], [5.78, 3.0, 17.929], [2.383, 9.766, 14.2], [7.474, 6.314, 13.864], [7.044, 8.122, 19.556], [1.42, 0.488, 15.36], [7.017, 5.48, 16.319], [7.124, 7.024, 17.717], [3.672, 8.317, 13.288], [9.1, 8.168, 17.846], [5.112, 4.34, 16.481], [1.969, 4.255, 16.508], [5.122, 8.181, 17.831], [8.834, 9.81, 16.506], [7.0, 0.099, 20.215], [5.249, 0.366, 18.36], [5.764, 4.244, 14.604], [0.937, 3.038, 15.235], [9.611, 3.331, 16.091], [5.349, 9.752, 16.108], [8.376, 3.888, 14.698]]}, "structure_after_r2SCAN": {"cell_angstrom": [10.5, 10.5, 29.0], "elements": "O Si O O Si O O O Si O O O Si Si O O Si O O Si Si Si O O O O O O O Si Si O O Si O Si Si O Si O O O O O O O Si O O Si O Si O Si O Si O O O Si O O O Si O O Si Si O O O O O O Hf O O Hf O Hf O Hf O O Hf O O O O O O Hf O O Hf Hf O O Hf O Hf O O O O O O Hf Hf Hf O Hf O Hf Hf O Hf O O O O Hf O O O Hf Hf O O Hf O O O Hf O O Hf O O O Hf O O O O O O O O O O O Ce O Zr Ce O Zr Zr O Zr O O O O Zr Zr O", "tags": "111010011110011110000000011011011100110100001000111110100110100100001011222122221211212122112121111122112111112221121122112212211222121112221221111111111111111111111111", "positions_angstrom": [[0.397, 8.546, 12.27], [9.702, 9.6, 11.969], [5.943, 6.118, 8.976], [5.727, 4.44, 7.186], [7.468, 5.179, 14.763], [9.86, 3.636, 5.787], [4.069, 10.345, 7.525], [7.433, 7.794, 10.175], [0.74, 1.697, 11.701], [6.794, 3.809, 9.504], [5.813, 7.939, 12.304], [3.89, 1.062, 5.183], [5.192, 7.603, 5.971], [6.094, 1.057, 10.682], [0.863, 4.722, 9.839], [3.19, 5.846, 9.084], [1.571, 6.032, 9.155], [2.062, 2.992, 5.535], [9.553, 6.292, 5.945], [6.739, 4.906, 8.344], [4.602, 10.347, 5.98], [10.162, 10.208, 6.412], [0.714, 2.523, 7.723], [4.682, 3.587, 5.098], [3.867, 2.398, 7.441], [8.473, 9.263, 12.935], [2.259, 1.429, 12.175], [0.279, 1.008, 5.615], [8.897, 2.275, 8.947], [8.481, 8.645, 9.266], [3.622, 2.554, 5.822], [1.27, 7.255, 10.178], [4.859, 1.478, 11.644], [6.032, 8.396, 10.752], [6.201, 0.14, 6.147], [4.479, 6.776, 8.814], [1.004, 7.135, 11.789], [0.598, 1.473, 10.123], [4.22, 1.172, 8.467], [3.2, 0.986, 9.713], [7.399, 4.626, 5.21], [4.439, 8.884, 5.273], [8.222, 4.952, 7.658], [5.248, 6.187, 5.176], [5.687, 1.348, 9.122], [1.017, 6.368, 7.652], [5.783, 4.693, 5.594], [9.318, 7.638, 8.28], [10.472, 5.889, 12.019], [10.456, 4.506, 11.195], [3.518, 9.683, 11.703], [3.449, 0.731, 11.313], [10.26, 0.598, 12.388], [8.778, 4.847, 6.111], [6.314, 9.979, 10.801], [7.301, 9.563, 6.65], [8.658, 9.953, 5.871], [0.472, 3.243, 12.081], [2.34, 6.82, 12.626], [10.303, 7.266, 7.036], [7.433, 1.87, 11.073], [10.142, 0.188, 7.967], [4.367, 7.405, 7.341], [8.044, 3.014, 10.1], [7.586, 9.566, 8.253], [0.325, 8.695, 6.382], [10.347, 1.604, 8.734], [0.586, 2.57, 6.107], [8.936, 4.121, 10.845], [6.732, 8.081, 6.248], [9.344, 9.498, 10.367], [4.698, 7.966, 9.92], [9.045, 9.643, 21.939], [5.546, 6.92, 22.138], [2.046, 8.394, 23.524], [3.749, 5.795, 16.442], [3.787, 1.998, 23.947], [0.292, 0.558, 22.417], [5.539, 4.39, 21.941], [0.292, 5.806, 22.424], [3.848, 8.293, 20.004], [5.548, 8.393, 23.528], [3.848, 5.588, 20.261], [3.877, 3.085, 19.676], [7.293, 0.556, 22.425], [3.691, 0.31, 20.163], [7.291, 1.996, 23.953], [9.066, 3.039, 18.13], [0.296, 9.689, 23.891], [2.043, 6.919, 22.136], [8.894, 5.964, 18.549], [8.95, 4.348, 19.841], [2.042, 1.67, 22.132], [9.07, 0.344, 18.52], [9.04, 3.142, 23.528], [2.042, 9.416, 19.774], [10.269, 1.436, 16.582], [5.614, 5.78, 18.325], [7.298, 1.63, 18.571], [2.161, 5.526, 18.426], [2.04, 3.142, 23.525], [7.299, 9.689, 23.901], [1.884, 0.396, 18.261], [5.092, 8.126, 14.991], [3.795, 7.25, 23.947], [7.358, 2.999, 20.117], [2.044, 8.019, 18.204], [5.682, 4.291, 19.828], [7.017, 8.385, 13.916], [3.815, 6.891, 18.532], [0.292, 1.995, 23.949], [3.793, 5.807, 22.422], [9.044, 6.92, 22.137], [3.649, 1.558, 18.241], [2.08, 4.127, 19.893], [9.042, 1.673, 22.135], [0.318, 6.755, 18.522], [0.265, 8.223, 20.026], [3.798, 9.692, 23.899], [0.297, 7.247, 23.952], [0.334, 5.559, 20.213], [10.729, 1.635, 18.733], [5.551, 9.64, 21.942], [5.543, 1.669, 22.139], [7.258, 5.496, 20.384], [9.046, 8.393, 23.525], [7.292, 5.805, 22.426], [10.752, 3.055, 20.146], [7.537, 8.558, 16.076], [3.792, 0.556, 22.422], [7.283, 4.438, 23.902], [2.049, 9.641, 21.938], [0.33, 0.267, 20.301], [5.54, 3.144, 23.527], [6.177, 10.249, 14.34], [3.824, 0.493, 16.46], [5.525, 9.508, 19.765], [9.034, 4.392, 21.944], [7.297, 7.246, 23.953], [2.04, 4.391, 21.942], [9.05, 9.328, 19.885], [0.285, 4.438, 23.898], [3.788, 4.441, 23.899], [0.268, 5.18, 16.84], [3.846, 3.148, 16.728], [1.768, 2.942, 18.122], [7.35, 0.691, 16.658], [10.624, 9.668, 15.457], [6.106, 3.231, 17.986], [2.623, 9.853, 14.309], [7.678, 6.487, 13.902], [7.298, 8.314, 19.604], [1.685, 0.622, 15.437], [7.291, 5.672, 16.363], [7.378, 7.217, 17.763], [3.716, 8.299, 13.315], [9.343, 8.349, 17.888], [5.381, 4.533, 16.533], [2.243, 4.414, 16.578], [5.38, 8.381, 17.888], [9.059, 9.986, 16.549], [7.261, 0.28, 20.27], [5.498, 0.579, 18.424], [6.04, 4.398, 14.667], [1.209, 3.201, 15.313], [9.875, 3.5, 16.14], [5.589, 9.972, 16.134], [8.668, 4.085, 14.734]]}, "run_times": ["melt and quench of 2 cells with the learned potential PET-MAD, 64 runs (168 atoms): 2,177 to 7,781 s each on 4 vCPUs (AMD EPYC, Intel Xeon).", "r²SCAN relaxation, 128 runs (168 atoms): 385 to 3,536 s each on 16 vCPUs (AMD EPYC, Intel Xeon).", "HSE06 single point, 4 runs (168 atoms): 550 to 2,776 s each on 16 vCPUs (AMD EPYC, Intel Xeon)."]}